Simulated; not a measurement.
{"formula": "C18H16BrFO2", "space_group": "P1", "property": "Bader charges", "method": {"name": "r²SCAN+rVV10, with Bader's analysis of the density", "program": "our DFT code", "known_error": "In our tests on over 100 crystals, our DFT code's and VASP's mean charges of an element differed by 0.01 e in the median, and by about 0.3 e at most, in perchlorates, where our DFT code's match a calculation with all the electrons."}, "notes": ["Sites are numbered by element in the order of the structure's list, and are given only where an element's atoms differ by 0.05 e or more.", "A Bader charge is not an oxidation state: in a salt it's usually smaller, and in an alloy it also counts how the atoms share the space.", "Our own script averages the atoms' charges, and gives any maximum of the density on a bond between two like atoms of a non-metal or metalloid to those atoms.", "The remaining notes are on the crystal's structure and ground state.", "In a crystal of molecules, the gap in r²SCAN+rVV10 was typically 35 to 45% narrower than by G₀W₀ in our tests."], "structure": {"cell": {"a": 6.564, "b": 8.542, "c": 14.167, "alpha": 87.9, "beta": 82.8, "gamma": 77.88}, "sites": [["C", "1a", 0, 0, 0], ["C", "1a", 0.0084, 0.5023, 0.9761], ["C", "1a", 0.0692, 0.9632, 0.3661], ["C", "1a", 0.104, 0.4061, 0.322], ["C", "1a", 0.1425, 0.4392, 0.8139], ["C", "1a", 0.1783, 0.4515, 0.9076], ["C", "1a", 0.309, 0.7809, 0.5662], ["C", "1a", 0.399, 0.792, 0.6484], ["C", "1a", 0.426, 0.7045, 0.9985], ["C", "1a", 0.4389, 0.7247, 0.4841], ["C", "1a", 0.4853, 0.811, 0.1578], ["C", "1a", 0.5708, 0.4682, 0.0987], ["C", "1a", 0.5627, 0.7713, 0.0553], ["C", "1a", 0.6192, 0.5911, 0.0255], ["C", "1a", 0.6146, 0.7485, 0.6501], ["C", "1a", 0.624, 0.9842, 0.9341], ["C", "1a", 0.6559, 0.6813, 0.4831], ["C", "1a", 0.6665, 0.146, 0.5423], ["C", "1a", 0.6959, 0.2261, 0.1753], ["C", "1a", 0.6881, 0.2582, 0.4701], ["C", "1a", 0.6943, 0.8817, 0.0076], ["C", "1a", 0.7166, 0.527, 0.3253], ["C", "1a", 0.7416, 0.6928, 0.5673], ["C", "1a", 0.7404, 0.0936, 0.8939], ["C", "1a", 0.7732, 0.5245, 0.8574], ["C", "1a", 0.7916, 0.6289, 0.3922], ["C", "1a", 0.8036, 0.5395, 0.9519], ["C", "1a", 0.8111, 0.1124, 0.6079], ["C", "1a", 0.8558, 0.3368, 0.4615], ["C", "1a", 0.8834, 0.8908, 0.0402], ["C", "1a", 0.8922, 0.4474, 0.3796], ["C", "1a", 0.9182, 0.7435, 0.3455], ["C", "1a", 0.9286, 0.1018, 0.9269], ["C", "1a", 0.9414, 0.4748, 0.7877], ["C", "1a", 0.9769, 0.1919, 0.6009], ["C", "1a", 0.9994, 0.3032, 0.5284], ["H", "1a", 0.0369, 0.5107, 0.0493], ["H", "1a", 0.0184, 0.188, 0.8962], ["H", "1a", 0.0897, 0.167, 0.6521], ["H", "1a", 0.1002, 0.027, 0.4259], ["H", "1a", 0.1104, 0.4699, 0.2544], ["H", "1a", 0.13, 0.3637, 0.5235], ["H", "1a", 0.1449, 0.0073, 0.0271], ["H", "1a", 0.1512, 0.2772, 0.3101], ["H", "1a", 0.1409, 0.8164, 0.5655], ["H", "1a", 0.2135, 0.9084, 0.3228], ["H", "1a", 0.2789, 0.6842, 0.0348], ["H", "1a", 0.3361, 0.4208, 0.9274], ["H", "1a", 0.3689, 0.7136, 0.42], ["H", "1a", 0.3912, 0.7284, 0.1914], ["H", "1a", 0.4239, 0.7399, 0.9246], ["H", "1a", 0.4762, 0.9802, 0.9085], ["H", "1a", 0.5372, 0.0839, 0.5471], ["H", "1a", 0.5627, 0.5011, 0.3446], ["H", "1a", 0.6145, 0.8176, 0.1982], ["H", "1a", 0.59, 0.1634, 0.146], ["H", "1a", 0.5742, 0.2828, 0.4195], ["H", "1a", 0.6252, 0.2733, 0.245], ["H", "1a", 0.6158, 0.5501, 0.8368], ["H", "1a", 0.6827, 0.7576, 0.7149], ["H", "1a", 0.6833, 0.1732, 0.8372], ["H", "1a", 0.7593, 0.548, 0.2504], ["H", "1a", 0.7948, 0.0252, 0.6644], ["H", "1a", 0.8474, 0.1468, 0.1792], ["H", "1a", 0.91, 0.6581, 0.5681], ["H", "1a", 0.9376, 0.8146, 0.0989], ["H", "1a", 0.9145, 0.4624, 0.7148], ["H", "1a", 0.9694, 0.0438, 0.3214], ["O", "1a", 0.3976, 0.4691, 0.1406], ["O", "1a", 0.7385, 0.3542, 0.112], ["O", "1a", 0.96, 0.8432, 0.4076], ["O", "1a", 0.9762, 0.748, 0.2608], ["Br", "1a", 0.2214, 0.8659, 0.7613], ["Br", "1a", 0.3729, 0.3679, 0.7192], ["F", "1a", 0.2576, 0.4488, 0.3719], ["F", "1a", 0.3534, 0.9648, 0.161]], "relaxed_in": "r²SCAN+rVV10", "starting_structure": "a measured one from the Crystallography Open Database"}, "values": {"mean_charges_e": {"C": 0.12, "H": 0.07, "O": -1.19, "Br": -0.09, "F": -0.68}, "charges_of_unlike_sites_e": {"C1": -0.04, "C2": -0.01, "C3": 0.43, "C4": 0.51, "C5": -0.13, "C6": 0.01, "C7": 0.01, "C8": -0.12, "C9": -0.06, "C10": -0.03, "C11": 0.51, "C12": 1.64, "C13": 0.0, "C14": -0.04, "C15": 0.01, "C16": -0.05, "C17": 0.02, "C18": -0.04, "C19": 0.42, "C20": -0.04, "C21": -0.01, "C22": -0.07, "C23": -0.01, "C24": -0.05, "C25": -0.04, "C26": -0.03, "C27": 0.02, "C28": -0.04, "C29": -0.01, "C30": -0.05, "C31": -0.01, "C32": 1.64, "C33": -0.04, "C34": 0.01, "C35": -0.05, "C36": -0.06, "H1": 0.08, "H2": 0.06, "H3": 0.06, "H4": 0.07, "H5": 0.12, "H6": 0.07, "H7": 0.07, "H8": 0.05, "H9": 0.08, "H10": 0.06, "H11": 0.09, "H12": 0.07, "H13": 0.06, "H14": 0.09, "H15": 0.07, "H16": 0.05, "H17": 0.06, "H18": 0.1, "H19": 0.05, "H20": 0.08, "H21": 0.06, "H22": 0.05, "H23": 0.06, "H24": 0.07, "H25": 0.05, "H26": 0.07, "H27": 0.05, "H28": 0.06, "H29": 0.06, "H30": 0.07, "H31": 0.08, "H32": 0.04, "O1": -1.23, "O2": -1.15, "O3": -1.15, "O4": -1.23}, "mean_basin_volumes_Å3": {"C": 10.0, "H": 6.4, "O": 15.8, "Br": 37.3, "F": 15.8}}, "ground_state": {"method": "r²SCAN+rVV10", "program": "our DFT code", "energy_above_hull_meV_per_atom": 222, "magnetic_order": "none"}, "notes_on_the_results": {"notes": ["The basins leave out 5% of the cell, where the density is under 0.001 electrons per bohr³.", "The remaining notes are on the crystal's structure and ground state.", "Its volume ends 5% smaller than in the measured structure from which it began. The calculation leaves out thermal and zero-point expansion."]}, "run_times": {"this_property": ["Our DFT code, r²SCAN+rVV10 single point with Bader charges (76 atoms, 60 k-points): 61 s on 16 vCPUs (Intel Xeon)."]}}